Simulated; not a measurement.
{"formula": "Sc2HfVO6", "space_group": "R3", "property": "band gap and magnetic moments under pressure", "method": {"name": "r²SCAN+U (U = 1 eV on V), from cells of slightly less and more volume with the shape and atoms relaxed, at 0 K", "program": "dft", "known_error": "In our tests of r²SCAN on nine mostly stiff crystals without moments, the gap's dE/d ln V was on average 1.0 eV from the measured one and its dE/dP 7 meV per GPa, though a soft crystal's error per GPa can be many times that, and those tests say nothing of a magnet's slopes."}, "notes": ["The slopes leave out spin–orbit coupling, which can change them.", "The remaining notes are on the crystal's structure and ground state.", "In our tests on oxides, the gap in r²SCAN with a U missed measured ones by 0.5 eV on average, and was about as often too wide as too narrow.", "r²SCAN+U can choose the wrong magnetic order, or give one to a crystal that really has none."], "values": {"gap_slope_with_pressure_meV_per_GPa": -16.1, "gap_slope_with_log_volume_eV": 2.91, "least_direct_gap_slope_with_log_volume_eV": 2.55, "log_moment_slope_with_log_volume": 0.17, "hydrostatic_bulk_modulus_GPa": 180}, "structure": {"cell": {"a": 5.333, "c": 14.326}, "sites": [["Sc", "3a", 0, 0, 0], ["Sc", "3a", 0, 0, 0.4956], ["Hf", "3a", 0, 0, 0.2076], ["V", "3a", 0, 0, 0.7025], ["O", "9b", 0.0061, 0.7091, 0.1052], ["O", "9b", 0.0312, 0.3581, 0.2695]], "relaxed_in": "r²SCAN+U (U = 1 eV on V)", "starting_structure": "a calculated one from the Alexandria database"}, "ground_state": {"method": "r²SCAN+U", "program": "dft", "energy_above_hull_meV_per_atom": 47, "band_gap_eV": 1.97, "band_gap_with_spin_orbit_eV": 1.95, "magnetic_order": "antiferromagnetic"}, "notes_on_the_results": {"notes": ["With 2% less and more volume (steps of 0.02 in ln V), and the shape and atoms relaxed, in the same magnetic order, the pressure changes by +3.76 and −3.46 GPa, which is a bulk modulus of 180 GPa. Each 1% of volume changes a by 0.28% and c by 0.45%.", "The r²SCAN+U gap changes by −58 meV when squeezed and by +58 meV when stretched, so dE/d ln V is 2.91 eV and dE/dP is −16.1 meV per GPa.", "The least direct gap changes by −50 meV when squeezed and by +52 meV when stretched, so its dE/d ln V is 2.55 eV and its dE/dP is −14.1 meV per GPa.", "The integral of the spin density's size, which is 0.30 μB per atom, changes by −0.34% when squeezed and by +0.33% when stretched, so d ln m/d ln V is 0.17."]}, "run_times": {"this_property": ["r²SCAN+U relaxation in a fixed cell, 9 runs (20 atoms, 168 k-points, spin-polarised): from 91 s (3 steps) to 4.0 min (4 steps) on 16 vCPUs, summing to 23 min.", "r²SCAN+U single point with band energies, 3 runs (20 atoms, 168 k-points, bands at 67 k-points, spin-polarised): 33 to 73 s each on 16 vCPUs, summing to 2.9 min.", "Together these used 6.9 vCPU-hours."]}}